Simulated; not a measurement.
{"defect": "a dangling bond on Si, backed by two C and one O", "place": "0.8 Å into the 3C-SiC from interface 1, 3C-SiC(001) under SiO₂", "stack": "SiO₂ on 3C-SiC(001)", "series": ["the dangling bonds of one stack, in a stack of SiO₂ on 3C-SiC(001)"], "model": "The clean cell has 270 atoms and is 11.1 × 11.1 Å in the plane. It repeats 14 Å of 3C-SiC and 11 Å of amorphous SiO₂, with no vacuum. In the plane the 3C-SiC has r²SCAN's lattice constant (a = 4.357 Å). The film is one small, fully bonded network of about 2.2 g/cm³, which stands in for the glass. Interface 1 has 24 Si–O bonds to the film. Interface 2 has 25 Si–O bonds to the film. The cell is one of 48 networks that were annealed by switching bonds under a model of springs, with four H atoms on chosen sorts of site. The learned potential PET-MAD relaxed the lowest, and r²SCAN chose among eight for a low energy, a clean gap, a small field in the channel and a usual density. The cell was aged until 47 anneals and pushes with PET-MAD proposed nothing that r²SCAN put 0.01 eV lower. r²SCAN then relaxed its atoms and its period. A real interface has many local structures, and this is only one.", "method": "Plane-wave PAW DFT in our DFT code, with waves that fade out about a cutoff of 510 eV and end at 561, the one k-point (¼, ¼, ¼) and 0.01 eV of Gaussian smearing. The meta-GGA r²SCAN and the screened hybrid HSE06 each relaxed all the atoms, at a fixed lattice. The learned potential PET-MAD, which knows no charge, relaxed 12 starts near this site and proposed 5 forms. Rough neutral single points, and then the relaxed states' orbitals, suggested which charges could be stable with the Fermi level between about -1.6 and 3.8 eV on HSE06's scale below. No charge past ±4 was tried, nor past ±2 in a cell that differs from the clean one only by an O atom or an added H. r²SCAN relaxed the likeliest forms, and some that were built by rule, with the charge +1, 0 or −1. HSE06 relaxed the lowest of them and further starts, with the charge +1, 0 or −1. Each charge's lowest state was then solved again, in every functional, with a free spin and a search for lower electronic states. A charge counts only if it stays at the defect. Its periodic images are removed by this study's own solution of Komsa and Pasquarello's model, with a Gaussian charge and a fitted dipole between layers of calculated permittivity, lined up at the far atoms. As a check, HSE06 relaxed each state again in a cell of twice the area, without that search. A layer's band edges are calculated apart, in the same functional on a k-mesh, and lined up by the potential at its inner atoms. They are the bulk material's, and lack a thin layer's confinement, though a monolayer's are those of the lone sheet. A crystal's have r²SCAN's shift from spin–orbit coupling, which nothing else has, and a glass's lie in the tails of its bands. No energy has vibrations or temperature.", "known_errors": "Against 10 measured levels of dangling bonds at Si and SiC under SiO₂, HSE06 was 0.58 eV off on average (28% of the gap). That failed our check, as it did no better between like cases than predicting no change. On Si its +1/0 levels were on average 0.31 eV too low (28%), and its 0/−1 levels 0.13 eV too high (12%). On SiC those of a C adatom over a second-layer C, which may not be the measured centre, were 2.01 eV too high (62%). On the hollow site, which was tried afterwards, its +1/0 level was 0.43 eV too low (13%), and its 0/−1 level 0.92 eV too high (28%). Against 46 measured levels of main-group defects in bulk crystals, placed in the middle of such stacks' channels, HSE06 gave a value for 43, and was 0.13 eV off on average (7% of the gap). That missed our marks, but beat predicting no change between like cases. Against 24 measured levels of transition metals placed likewise, HSE06 was 0.18 eV off on average (13% of the gap). That passed our check. Against 9 measured levels in insulators, which are less surely assigned, HSE06 gave a value for 7, and was 0.54 eV off on average (8% of the insulator's calculated gap), mostly too low. That missed our marks, but beat predicting no change between like cases. Against 36 measured valence offsets at insulators, HSE06 was 0.73 eV off on average (36% of their size), mostly too low. That missed our marks, but beat predicting no change between like cases. HSE06's isotropic hyperfine couplings were a median of 22% from 9 measured ones. That missed our marks, but beat predicting no change between like cases. This stack's HSE06 barrier for electrons from the valence edge of 3C-SiC into amorphous SiO₂, as a mean over its interfaces, is 0.64 eV (11%) under one laboratory's measurement. A 4×4 k-mesh moved r²SCAN's formation energies of seven defects by up to 0.03 eV (about 1%) in a stack on Si that is 12 Å wide, and a Si vacancy's by 0.18 eV (about 5%) in one of 11 Å. The search for forms had one round unless the method says two, and it can miss a lower one, above all in a glass. After one round, a harder search put some charge over 0.1 eV lower in r²SCAN in 18 of 70 random defects, by 0.55 eV on average (19% of those formation energies) and up to 1.3. After two, a third round did so in 8 of 50 others, by 0.47 eV on average (23% of those formation energies) and up to 1.0. A state with fewer than two unpaired electrons had our DFT code's light search for lower electronic states, and its standard one lowered none of 180 such states. In 139 defects, VASP's r²SCAN levels on the same structures differed by 0.02 eV on average (0.8% of the first layer's HSE06 gap).", "notes": ["It was made by taking an H atom off, so its formation energy counts from the passivated site.", "At a level outside the gap of 3C-SiC, one of the two charges would in time give its carrier to those bands. It stays at the defect here, since this thin cell's gap is wider or its own atoms hold it."], "conventions": "Edges, levels and orbitals count from each functional's own valence edge of 3C-SiC, where that layer comes nearest to the defect. A formation energy has the Fermi level there, and exchanges atoms with H₂ molecules. Atoms keep their numbers in the clean stack. The near atoms' places count from the defect's centre, with z across the layers. Each is at its periodic image nearest that, so a bond may cross the cell's edge. An IAO charge is an atom's charge in our DFT code's intrinsic atomic orbitals. A distortion includes any shift of whole layers against each other, which so small a cell can exaggerate.", "the_site_in_the_clean_stack_in_HSE06": {"atoms": [{"atom": "H171", "bonds_angstrom": ["Si 1.437"], "iao_charge": -0.13}, {"atom": "Si159", "bonds_angstrom": ["H 1.437", "O 1.611", "C 1.852", "C 1.852"], "bond_angles_degrees": [105.4, 108.6, 109.4, 109.4, 110.1, 113.8], "iao_charge": 1.16}]}, "band_edges_eV": {"HSE06": {"3C-SiC": {"valence": 0.0, "conduction": 2.22}, "amorphous SiO₂": {"valence": -2.13, "conduction": 5.34}}, "HISS": {"3C-SiC": {"valence": 0.0, "conduction": 2.75}, "amorphous SiO₂": {"valence": -2.45, "conduction": 6.09}}, "TASK": {"3C-SiC": {"valence": 0.0, "conduction": 1.99}, "amorphous SiO₂": {"valence": -1.98, "conduction": 6.51}}, "r²SCAN": {"3C-SiC": {"valence": 0.0, "conduction": 1.72}, "amorphous SiO₂": {"valence": -1.73, "conduction": 4.63}}, "G₀W₀ from HSE06, in the bulk crystal, on HSE06's scale, with no like correction to the defect's levels": {"known_error": "G₀W₀'s edges aren't shown to be better than the hybrids'. It has no vertex terms or vibrations, its gap of Si is 1.41 eV, or 26% over the 1.12 measured at room temperature, and a start from r²SCAN made seven crystals' gaps 6 to 15% narrower.", "3C-SiC": {"valence": -0.69, "conduction": 2.13}}}, "lowest held charges as the Fermi level rises through the gap of 3C-SiC": {"HSE06": ["+1", "0"], "HISS": ["+1", "0"], "TASK": ["+1", "0"], "r²SCAN": ["+1", "0"]}, "charge_transition_levels": [{"charges": "+1/0", "eV": {"HSE06": 1.74, "HISS": 2.0, "TASK": 1.53, "r²SCAN": 1.3}, "against 3C-SiC": {"in the gap": ["HSE06", "HISS", "TASK", "r²SCAN"]}, "in_HSE06": {"both_charges_can_be_the_lowest": true, "mass_weighted_distortion_angstrom_root_u": 3.0, "from the edges of 3C-SiC, eV": {"over_valence": 1.74, "under_conduction": 0.48}, "from the edges of amorphous SiO₂, eV": {"over_valence": 3.87, "under_conduction": 3.6}, "at the fixed atoms of charge +1": {"vertical_level_eV": 2.51, "relaxation_energy_eV": 0.77}, "at the fixed atoms of charge 0": {"vertical_level_eV": 0.79, "relaxation_energy_eV": 0.95}, "eV in a cell of twice the area": 1.74}}, {"charges": "0/−1", "eV": {"HSE06": 2.67, "HISS": 3.14, "TASK": 2.45, "r²SCAN": 2.3}, "against 3C-SiC": {"over the conduction edge": ["HSE06", "HISS", "TASK", "r²SCAN"]}, "in_HSE06": {"both_charges_can_be_the_lowest": true, "mass_weighted_distortion_angstrom_root_u": 3.3, "from the edges of 3C-SiC, eV": {"over_valence": 2.67, "under_conduction": -0.45}, "from the edges of amorphous SiO₂, eV": {"over_valence": 4.81, "under_conduction": 2.66}, "at the fixed atoms of charge −1": {"vertical_level_eV": 1.45, "relaxation_energy_eV": 1.22}, "eV in a cell of twice the area": 2.67}}], "U = E(q+1) + E(q−1) − 2E(q), in eV, by q": {"0": {"HSE06": 0.93, "HISS": 1.14, "TASK": 0.92, "r²SCAN": 1.0}}, "charge_states": [{"charge": "+1", "formation_energy_eV": {"HSE06": -0.57, "HISS": -0.71, "r²SCAN": -0.18}, "in_HSE06": {"net_spin_moment_mu_B": 0, "atoms": [{"atom": "Si159", "bonds_angstrom": {"O226": 1.576, "C146": 1.786, "C144": 1.789}, "bond_angles_degrees": [110.3, 114.2, 121.4], "iao_charge": 1.42, "iao_charge_in_the_clean_stack": 1.16}], "largest_move_of_a_host_atom_angstrom": {"within 5 Å": 0.61, "beyond": 0.4}, "localised_orbitals": [{"eV": 2.31, "spin": "both", "filling": 0.0, "share_on_the_near_atoms": 0.6, "largest_shares": {"Si159": 0.25, "C146": 0.05, "C144": 0.05, "O225": 0.05}}], "included_correction_for_periodic_images_eV": 0.12, "near_atoms_angstrom": {"Si159": [-0.14, -0.09, -0.1], "O226": [-1.15, -0.76, 0.9], "C146": [0.91, -1.25, -0.97], "C144": [-0.92, 1.27, -0.96], "O225": [1.92, 1.2, 1.49], "O224": [-1.09, 2.23, 1.55], "Si168": [-2.52, -1.51, 0.32], "Si132": [0.4, 2.17, -1.97], "Si131": [-0.5, -2.17, -1.97], "Si133": [2.14, -0.38, -2.07], "Si169": [-2.01, 2.27, 0.23], "Si142": [-2.21, 0.37, -2.06], "Si158": [1.86, -2.51, 0.06], "Si160": [2.72, 1.8, 0.2], "O264": [0.72, -3.23, 0.92], "C121": [1.24, 0.88, -3.09], "C130": [-1.32, -0.9, -3.09]}}, "change of HSE06's formation energy in a cell of twice the area, eV": 0.0}, {"charge": "0", "formation_energy_eV": {"HSE06": 1.17, "HISS": 1.29, "r²SCAN": 1.12}, "in_HSE06": {"net_spin_moment_mu_B": 1, "atoms": [{"atom": "Si159", "bonds_angstrom": {"O226": 1.621, "C144": 1.861, "C146": 1.861}, "bond_angles_degrees": [103.7, 107.4, 114.4], "iao_charge": 1.02, "iao_charge_in_the_clean_stack": 1.16}], "largest_move_of_a_host_atom_angstrom": {"within 5 Å": 0.25, "beyond": 0.13}, "hirshfeld_spins": {"Si159": 0.51}, "hyperfine_couplings_MHz": [{"atom": "Si159", "isotope": "Si-29", "isotropic": -688.4, "principal_values": [-822.1, -622.2, -621.1]}, {"atom": "C146", "isotope": "C-13", "isotropic": 43.8, "principal_values": [35.8, 36.4, 59.1]}, {"atom": "O225", "isotope": "O-17", "isotropic": -43.2, "principal_values": [-58.6, -35.5, -35.3]}, {"atom": "C144", "isotope": "C-13", "isotropic": 34.2, "principal_values": [28.0, 28.2, 46.4]}], "localised_orbitals": [{"eV": 1.18, "spin": "up", "filling": 1.0, "share_on_the_near_atoms": 0.86, "largest_shares": {"Si159": 0.44, "C146": 0.1, "C144": 0.08, "O225": 0.08}}, {"eV": 3.56, "spin": "down", "filling": 0.0, "share_on_the_near_atoms": 0.52, "largest_shares": {"Si159": 0.25, "C146": 0.04, "O225": 0.04, "C144": 0.04}}], "included_correction_for_periodic_images_eV": 0.0, "near_atoms_angstrom": {"Si159": [0.0, 0.0, 0.0], "O226": [-1.14, -0.76, 0.87], "C144": [-0.96, 1.25, -1.0], "C146": [0.87, -1.29, -1.02], "Si168": [-2.48, -1.48, 0.28], "O224": [-1.09, 2.25, 1.52], "Si132": [0.37, 2.15, -1.95], "Si131": [-0.48, -2.16, -1.98], "Si133": [2.12, -0.4, -2.05], "Si169": [-2.0, 2.25, 0.19], "Si142": [-2.2, 0.38, -2.07], "O225": [2.17, 1.32, 1.71], "Si158": [1.84, -2.49, 0.02], "Si160": [2.72, 1.8, 0.26], "C121": [1.23, 0.88, -3.09], "O264": [0.72, -3.25, 0.9], "C130": [-1.33, -0.9, -3.11]}}, "change of HSE06's formation energy in a cell of twice the area, eV": 0.0}, {"charge": "−1", "formation_energy_eV": {"HSE06": 3.84, "HISS": 4.43, "r²SCAN": 3.42}, "in_HSE06": {"net_spin_moment_mu_B": 0, "atoms": [{"atom": "Si159", "bonds_angstrom": {"O226": 1.679, "C146": 1.907, "C144": 1.911}, "bond_angles_degrees": [96.4, 100.2, 110.9], "iao_charge": 0.77, "iao_charge_in_the_clean_stack": 1.16}], "largest_move_of_a_host_atom_angstrom": {"within 5 Å": 0.33, "beyond": 0.16}, "localised_orbitals": [{"eV": 1.78, "spin": "both", "filling": 1.0, "share_on_the_near_atoms": 0.86, "largest_shares": {"Si159": 0.35, "Si160": 0.11, "C146": 0.08, "O225": 0.07}}], "included_correction_for_periodic_images_eV": 0.11, "near_atoms_angstrom": {"Si159": [0.19, 0.13, 0.01], "O226": [-1.03, -0.67, 0.84], "C144": [-0.96, 1.26, -1.02], "C146": [0.88, -1.3, -1.05], "Si168": [-2.37, -1.41, 0.29], "O224": [-1.09, 2.26, 1.51], "Si132": [0.35, 2.17, -1.96], "Si131": [-0.46, -2.14, -1.98], "Si133": [2.12, -0.42, -2.07], "Si169": [-1.99, 2.23, 0.17], "Si160": [2.49, 1.65, 0.28], "Si142": [-2.19, 0.39, -2.07], "Si158": [1.84, -2.48, 0.0], "O225": [2.37, 1.38, 1.91], "O264": [0.73, -3.25, 0.89], "C121": [1.23, 0.88, -3.1], "C130": [-1.32, -0.9, -3.12]}}, "change of HSE06's formation energy in a cell of twice the area, eV": -0.01}], "agreement_of_the_functionals": {"formation_energies_of_one_sign": "3 of 3"}, "run_times": ["r²SCAN relaxation in our DFT code, 5 runs (269 to 270 atoms): 36 to 326 s each on 16 vCPUs (AMD EPYC, AMD EPYC 9755, Intel Xeon).", "search of the defect's forms with the learned potential PET-MAD (269 atoms): 321 s on 16 vCPUs (AMD EPYC).", "r²SCAN single point with a search for lower states in our DFT code, 4 runs (269 to 270 atoms): 75 to 319 s each on 16 vCPUs (AMD EPYC, Intel Xeon).", "r²SCAN rough single points on the proposed forms in our DFT code, 2 runs (269 atoms): 31 to 73 s each on 16 vCPUs (AMD EPYC, Intel Xeon 6975P-C).", "HSE06 relaxation in our DFT code, 4 runs (269 to 270 atoms): 219 to 706 s each on 16 vCPUs (AMD EPYC, Intel Xeon).", "HSE06 single point with a search for lower states in our DFT code (270 atoms): 30 s on one H200.", "HSE06 single point with a search for lower states in our DFT code, 6 runs (269 atoms): 29 to 55 s each on one H100.", "HISS single point with a search for lower states in our DFT code, 3 runs (269 atoms): 43 to 44 s each on one H100.", "HISS single point with a search for lower states in our DFT code (270 atoms): 49 s on one H200.", "TASK single point with a search for lower states in our DFT code, 3 runs (269 atoms): 11 to 14 s each on one H100.", "TASK single point with a search for lower states in our DFT code (270 atoms): 91 s on 16 vCPUs (AMD EPYC).", "r²SCAN relaxation in our DFT code (270 atoms): 10 s on one H100.", "HSE06 relaxation in our DFT code, 4 runs (539 to 540 atoms): 22 to 60 s each on one H100."]}